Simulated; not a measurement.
{"material": "amorphous SiO₂/largely crystalline HfO₂ with an oxide layer of 75% La and 25% Ba", "family": "dipole layers between amorphous silica and largely crystalline hafnia", "design": {"dopant": "La", "codopant": "Ba", "share": 25}, "added_cations_1e14_per_cm2": {"Ba": 1.81, "La": 5.44}, "method": "Learned potentials made this structure. NEP89 quenched the two films, and PET-MAD relaxed them, and then, with every mass set to 25 u, melted the middle of the stack at 5000 K, held it at 3200 K for 4.5 ps, cooled it to 1400 K in 9 ps and then to 100 K, and relaxed it. r²SCAN at 500 eV (PAW, Γ point, dipole correction) then relaxed it for up to 12 steps, towards 0.12 eV/Å. Atoms tagged 0 stayed where the potentials put them, and those tagged 2 moved as one body. The undoped stacks' and crystalline oxides' values were calculated beforehand in the DFT code, with the same PAW files. A threshold shift is the vacuum step of a blank, which is the same stack with a layer of HfO₂, less this stack's.", "check_against_measurements": "This method missed its check: for six elements, differences between mean shifts were 0.32 V off, where 0.25 was allowed and predicting no change gives 0.44. That supports a large change's direction, and not its size. The other quantities are unchecked. No measured shift was compared for Ba.", "limits": "There is no silicon channel, gate metal or fixed charge, and the layer was put at the interface by hand. The potentials have no explicit long-range electrostatics. PET-MAD's energies favour large dipoles more than r²SCAN's do, so it probably exaggerates differences between layers. The slab's free faces can set its gap. The melt's height is fixed by an assumed volume for each oxide, which the added thickness mostly repeats.", "note": "This is one small glass. Its step scatters from glass to glass by 0.6 to 1.2 V, depending on the layer, so only the mean of many is a prediction. A state's shares are as the DFT code divides it among the atoms, and another division would give other shares.", "zero_of_the_shifts": "The blank only adds HfO₂ to HfO₂, which should shift nothing, yet its vacuum step lies 0.26 ± 0.05 V from that of the stack with no layer, for an unknown cause. So the zero of these shifts is unsure by about that much, and those from the blank were mostly more negative than the measured ones.", "threshold_shift_of_all_cells_V": {"mean": -0.888, "standard_error": 0.074, "cells": 128, "mean_from_the_stack_with_no_layer": -0.624}, "r2SCAN": {"vacuum_step_hafnia_less_silica_eV": -1.29, "slab_gap_eV": 4.156, "highest_filled_state_shares": {"O": 0.95, "Si": 0.04, "Hf": 0.0, "Ba": 0.0, "La": 0.01}, "lowest_empty_state_shares": {"O": 0.43, "Si": 0.0, "Hf": 0.53, "Ba": 0.01, "La": 0.03}, "threshold_shift_V": -0.23, "largest_force_left_eV_per_angstrom": 0.219, "dopants": {"Ba": {"effective_coordination_number": 6.86, "oxygen_bond_angstrom": 2.801, "share_of_its_oxygens_on_Si": 0.56, "share_of_its_oxygens_on_Hf": 0.62}, "La": {"effective_coordination_number": 5.4, "oxygen_bond_angstrom": 2.409, "share_of_its_oxygens_on_Si": 0.33, "share_of_its_oxygens_on_Hf": 0.7}}, "Si_O_Si_bridges": 42, "oxygens_on_one_Si": 12, "O_O_bonds": 0}, "structure_from_the_learned_potentials": {"cell_angstrom": [10.5, 10.5, 30.0], "elements": "O Si O Si O O O Si O O Si Si O O Si Si O Si O Si O O O O O O Si O O Si Si O Si O O O O O O O O O Si O Si Si Si Si O O O O O O O O Si Si O O O O Si Si O O Si O O O O Si O O Hf O Hf O O O O O O O Hf Hf O Hf O O O O O O O O O O O Hf O Hf O O O Hf Hf O Hf O Hf O O O O Hf O O O O O Hf Hf Hf O Hf O Hf O O O O O Hf Hf O Hf Hf Hf O Hf O Hf O Ba O La La O La O La O O O O O La O Ba La O O", "tags": "1001101011100111000101100011100111001000000110010111100010001011001111101211211111111112221221112222222121112221222121212221111122212112222111221111111111111111111", "positions_angstrom": [[6.557, 7.107, 12.888], [8.084, 5.656, 6.805], [2.458, 1.23, 8.001], [1.523, 0.912, 12.232], [2.596, 4.926, 12.029], [4.621, 7.228, 5.71], [2.466, 3.144, 10.044], [8.967, 0.831, 7.389], [3.903, 7.229, 12.462], [4.069, 6.1, 10.129], [2.9, 3.384, 11.565], [7.81, 8.662, 7.006], [7.625, 8.585, 8.64], [8.622, 5.382, 12.941], [3.11, 6.32, 11.395], [6.655, 9.276, 9.796], [8.011, 5.58, 8.433], [2.859, 3.557, 5.972], [8.404, 7.239, 6.478], [9.844, 1.212, 17.029], [5.014, 1.647, 7.448], [8.324, 6.888, 10.83], [1.94, 2.477, 12.533], [6.356, 9.006, 6.374], [0.539, 3.223, 8.17], [4.599, 8.04, 8.173], [5.952, 2.585, 11.493], [9.263, 4.522, 10.531], [8.937, 8.055, 13.222], [5.016, 5.669, 6.124], [3.93, 6.607, 8.6], [6.451, 1.523, 12.566], [1.214, 7.407, 9.386], [2.865, 10.466, 12.466], [9.648, 1.973, 6.441], [4.716, 5.544, 7.702], [1.127, 0.828, 10.646], [10.43, 6.488, 9.157], [6.643, 5.344, 6.04], [5.637, 10.237, 8.963], [2.336, 6.854, 8.357], [2.965, 3.714, 7.584], [6.07, 1.26, 8.595], [6.903, 3.921, 11.576], [8.127, 6.896, 12.462], [10.417, 3.417, 6.651], [4.815, 8.59, 6.644], [5.341, 8.025, 12.336], [9.85, 0.458, 8.684], [9.993, 9.518, 11.205], [0.442, 0.4, 13.313], [1.411, 4.934, 16.84], [1.759, 7.167, 10.97], [3.967, 4.629, 5.377], [7.546, 1.38, 7.948], [0.984, 8.976, 9.249], [3.72, 10.084, 13.815], [3.644, 0.997, 6.859], [3.87, 9.921, 6.429], [9.304, 4.615, 6.42], [4.431, 3.073, 11.838], [1.226, 3.705, 5.668], [8.99, 5.895, 9.697], [8.483, 4.061, 11.898], [8.76, 9.914, 6.602], [3.258, 1.998, 5.612], [0.142, 10.205, 9.909], [5.69, 8.369, 10.796], [5.94, 2.179, 9.913], [0.974, 1.225, 16.7], [7.537, 10.19, 10.74], [2.073, 2.758, 8.536], [9.021, 2.454, 16.319], [3.25, 9.054, 22.801], [8.433, 3.634, 18.13], [8.428, 7.537, 20.892], [1.498, 7.94, 23.087], [1.665, 7.605, 20.924], [0.151, 9.983, 19.618], [4.829, 6.635, 15.512], [10.33, 4.078, 18.808], [3.628, 5.069, 18.382], [3.915, 0.743, 14.926], [3.437, 2.5, 18.733], [3.339, 1.305, 20.474], [6.725, 6.554, 20.433], [5.005, 2.54, 20.869], [10.248, 0.026, 24.189], [8.497, 4.124, 24.616], [4.996, 4.124, 24.623], [1.893, 4.94, 20.263], [8.5, 1.318, 24.564], [1.5, 9.378, 24.613], [4.975, 7.755, 20.927], [6.795, 2.385, 18.861], [6.316, 4.241, 17.424], [10.247, 9.054, 22.8], [8.497, 9.376, 24.615], [4.998, 6.567, 24.566], [3.249, 5.274, 24.192], [10.245, 1.277, 22.605], [3.25, 0.023, 24.192], [1.495, 6.568, 24.558], [8.499, 2.522, 20.988], [1.494, 1.32, 24.562], [10.005, 1.193, 20.521], [10.194, 6.514, 16.704], [7.882, 5.148, 19.5], [6.748, 0.024, 24.192], [3.25, 3.804, 22.801], [8.496, 2.688, 23.09], [0.098, 7.187, 18.603], [6.744, 3.805, 22.802], [3.25, 1.277, 22.61], [4.998, 9.375, 24.619], [1.873, 3.948, 18.523], [6.743, 6.528, 22.61], [4.999, 0.014, 20.676], [6.746, 9.056, 22.8], [1.453, 2.091, 20.814], [10.248, 6.526, 22.605], [8.497, 7.939, 23.089], [6.746, 5.273, 24.194], [3.389, 6.307, 20.399], [5.155, 5.181, 20.451], [1.51, 8.66, 19.195], [8.385, 10.459, 20.672], [4.884, 9.145, 19.163], [1.501, 4.126, 24.615], [3.249, 6.527, 22.608], [5.001, 1.318, 24.568], [0.678, 6.837, 14.988], [8.499, 6.565, 24.559], [2.608, 10.37, 16.432], [5.147, 3.749, 19.027], [10.249, 3.802, 22.8], [4.998, 7.937, 23.09], [1.5, 2.688, 23.088], [10.249, 5.274, 24.188], [3.357, 7.618, 18.846], [6.778, 1.093, 20.451], [4.324, 9.8, 17.242], [4.997, 2.687, 23.092], [6.746, 1.279, 22.608], [0.101, 3.642, 14.592], [2.879, 10.192, 19.37], [8.448, 0.346, 12.572], [2.98, 6.802, 16.436], [1.602, 8.827, 17.114], [0.686, 8.388, 13.213], [6.348, 7.579, 18.706], [6.739, 6.324, 16.502], [8.999, 10.388, 16.746], [2.678, 9.13, 14.705], [9.54, 1.706, 18.583], [9.155, 2.782, 12.581], [6.563, 10.258, 18.738], [8.574, 9.012, 18.692], [5.087, 9.319, 13.323], [6.354, 0.933, 16.458], [10.109, 5.715, 20.464], [8.901, 5.016, 16.604], [8.629, 7.68, 16.677]]}, "structure_after_r2SCAN": {"cell_angstrom": [10.5, 10.5, 30.0], "elements": "O Si O Si O O O Si O O Si Si O O Si Si O Si O Si O O O O O O Si O O Si Si O Si O O O O O O O O O Si O Si Si Si Si O O O O O O O O Si Si O O O O Si Si O O Si O O O O Si O O Hf O Hf O O O O O O O Hf Hf O Hf O O O O O O O O O O O Hf O Hf O O O Hf Hf O Hf O Hf O O O O Hf O O O O O Hf Hf Hf O Hf O Hf O O O O O Hf Hf O Hf Hf Hf O Hf O Hf O Ba O La La O La O La O O O O O La O Ba La O O", "tags": "1001101011100111000101100011100111001000000110010111100010001011001111101211211111111112221221112222222121112221222121212221111122212112222111221111111111111111111", "positions_angstrom": [[6.568, 7.069, 12.846], [8.084, 5.656, 6.805], [2.458, 1.23, 8.001], [1.622, 0.922, 12.062], [2.618, 4.933, 12.034], [4.621, 7.228, 5.71], [2.54, 3.197, 10.003], [8.967, 0.831, 7.389], [3.933, 7.246, 12.402], [4.055, 6.065, 10.112], [2.991, 3.427, 11.513], [7.81, 8.662, 7.006], [7.625, 8.585, 8.64], [8.578, 5.373, 12.904], [3.11, 6.325, 11.381], [6.665, 9.278, 9.797], [8.011, 5.58, 8.433], [2.859, 3.557, 5.972], [8.404, 7.239, 6.478], [9.818, 0.89, 16.176], [5.014, 1.647, 7.448], [8.308, 6.883, 10.768], [2.049, 2.463, 12.418], [6.356, 9.006, 6.374], [0.539, 3.223, 8.17], [4.599, 8.04, 8.173], [5.996, 2.579, 11.505], [9.311, 4.534, 10.506], [8.92, 8.06, 13.114], [5.016, 5.669, 6.124], [3.93, 6.607, 8.6], [6.486, 1.56, 12.633], [1.215, 7.408, 9.38], [2.969, 10.48, 12.163], [9.648, 1.973, 6.441], [4.716, 5.544, 7.702], [1.151, 0.889, 10.505], [10.43, 6.488, 9.157], [6.643, 5.344, 6.04], [5.637, 10.237, 8.963], [2.336, 6.854, 8.357], [2.965, 3.714, 7.584], [6.07, 1.26, 8.595], [6.94, 3.912, 11.522], [8.137, 6.892, 12.384], [10.417, 3.417, 6.651], [4.815, 8.59, 6.644], [5.377, 8.004, 12.257], [9.85, 0.458, 8.684], [10.025, 9.578, 11.184], [0.571, 0.481, 13.186], [1.359, 4.659, 16.446], [1.76, 7.164, 10.954], [3.967, 4.629, 5.377], [7.546, 1.38, 7.948], [0.984, 8.976, 9.249], [3.733, 10.066, 13.55], [3.644, 0.997, 6.859], [3.87, 9.921, 6.429], [9.304, 4.615, 6.42], [4.504, 3.132, 11.848], [1.226, 3.705, 5.668], [9.002, 5.89, 9.674], [8.511, 4.054, 11.846], [8.76, 9.914, 6.602], [3.258, 1.998, 5.612], [0.162, 10.227, 9.873], [5.715, 8.282, 10.71], [5.948, 2.144, 9.935], [0.967, 1.072, 16.176], [7.503, 10.155, 10.808], [2.073, 2.758, 8.536], [9.001, 2.21, 15.622], [3.312, 8.726, 22.004], [8.428, 3.219, 17.495], [8.484, 7.237, 20.104], [1.56, 7.612, 22.29], [1.742, 7.271, 20.2], [0.278, 9.747, 19.019], [4.849, 6.159, 14.944], [10.353, 3.26, 18.353], [3.638, 4.73, 17.776], [3.803, 0.742, 14.662], [3.545, 2.138, 17.926], [3.443, 0.957, 19.676], [6.801, 6.232, 19.652], [5.039, 2.206, 20.097], [10.31, -0.301, 23.393], [8.559, 3.797, 23.819], [5.058, 3.796, 23.826], [1.897, 4.61, 19.604], [8.562, 0.991, 23.768], [1.562, 9.051, 23.817], [5.047, 7.413, 20.141], [6.767, 2.043, 18.097], [6.395, 3.967, 16.722], [10.309, 8.726, 22.004], [8.558, 9.048, 23.819], [5.059, 6.239, 23.769], [3.311, 4.946, 23.395], [10.307, 0.949, 21.808], [3.312, -0.304, 23.396], [1.557, 6.24, 23.762], [8.495, 2.238, 20.173], [1.556, 0.992, 23.765], [10.082, 1.047, 19.658], [10.272, 6.258, 16.13], [7.948, 4.762, 18.845], [6.81, -0.303, 23.395], [3.312, 3.477, 22.004], [8.558, 2.361, 22.293], [0.113, 6.935, 18.002], [6.806, 3.478, 22.005], [3.312, 0.95, 21.813], [5.06, 9.047, 23.822], [1.891, 3.496, 17.963], [6.804, 6.2, 21.813], [5.015, -0.356, 19.84], [6.807, 8.728, 22.003], [1.575, 1.811, 19.992], [10.309, 6.199, 21.809], [8.558, 7.612, 22.293], [6.808, 4.946, 23.397], [3.451, 5.957, 19.642], [5.233, 4.858, 19.739], [1.533, 8.367, 18.54], [8.487, 10.201, 19.954], [5.043, 8.744, 18.322], [1.562, 3.798, 23.819], [3.311, 6.2, 21.811], [5.063, 0.99, 23.771], [0.845, 6.505, 14.452], [8.561, 6.238, 23.763], [2.653, 10.184, 16.183], [5.2, 3.467, 18.286], [10.311, 3.475, 22.004], [5.06, 7.61, 22.294], [1.561, 2.361, 22.291], [10.311, 4.946, 23.392], [3.38, 7.336, 18.139], [6.847, 0.731, 19.676], [4.488, 9.318, 16.468], [5.059, 2.359, 22.296], [6.808, 0.952, 21.811], [0.393, 3.437, 14.267], [2.87, 10.002, 18.34], [8.541, 0.352, 12.622], [3.029, 6.519, 15.819], [1.505, 8.591, 16.485], [0.663, 8.426, 13.143], [6.453, 7.24, 17.915], [6.907, 5.942, 15.57], [9.156, 10.1, 15.512], [2.733, 9.028, 14.326], [9.259, 1.012, 17.731], [9.193, 2.756, 12.454], [6.675, 9.939, 17.975], [8.684, 8.806, 17.943], [5.169, 9.351, 13.176], [6.276, 0.783, 15.673], [10.132, 5.351, 19.722], [9.05, 4.721, 16.167], [8.706, 7.389, 16.011]]}, "run_times": ["melt and quench of 2 cells with the learned potential PET-MAD, 64 runs (163 atoms): 2,052 to 6,384 s each on 4 vCPUs (AMD EPYC, Intel Xeon).", "r²SCAN relaxation, 128 runs (163 atoms): 150 to 1,364 s each on 16 vCPUs (AMD EPYC, Intel Xeon).", "HSE06 single point, 4 runs (163 atoms): 572 to 714 s each on 16 vCPUs (AMD EPYC)."]}